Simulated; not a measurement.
{"formula": "V8N", "space_group": "P4_2/mnm", "property": "core-level shift in X-ray photoemission", "of": {"line": "V 2p", "reference": "vanadium, in space group 229"}, "method": {"name": "r²SCAN without spin–orbit coupling, with a core electron lifted to the Fermi level on one atom in a supercell of 54 atoms, and the valence electrons relaxed (ΔSCF). Our own script subtracts the reference crystal's result", "program": "VASP 6.6.1", "known_error": "In our tests on 43 lines of metals it missed the measured shifts by 0.3 eV on average, and Pd's and Pt's in intermetallics were about 0.6 too high."}, "notes": ["The sites of V are numbered as the structure lists them, and a value without a site is the mean over its atoms.", "A positive shift is a higher binding energy than the reference's. The initial-state part is from the level's depth in the ground state, and the screening part is positive where the hole is screened less well than in the reference. Satellites, vibrations and surfaces are left out.", "The level's depth is from the crystal's own cell, and the screening part from two runs of the supercell with the same settings, with the hole and without. There the hole's atom is a species of its own, and the others may have softer PAW files.", "The reference was calculated at its measured structure."], "structure": {"cell": {"a": 8.679, "c": 2.959}, "sites": [["V", "4f", 0.1569, 0.1569, 0], ["V", "4f", 0.3876, 0.3876, 0], ["V", "8i", 0.1148, 0.6269, 0], ["N", "2a", 0, 0, 0]], "relaxed_in": "r²SCAN", "starting_structure": "a calculated one from the Materials Project"}, "values": {"binding_energy_from_the_fermi_level_eV": 512.23, "binding_energy_shift_eV": 0.13, "initial_state_part_eV": 0.07, "screening_part_eV": 0.06, "binding_energy_from_the_fermi_level_by_site_eV": {"V1": 512.19, "V2": 512.64, "V3": 512.04}, "binding_energy_shift_by_site_eV": {"V1": 0.09, "V2": 0.54, "V3": -0.06}, "initial_state_part_by_site_eV": {"V1": 0.01, "V2": 0.54, "V3": -0.14}, "screening_part_by_site_eV": {"V1": 0.08, "V2": 0.0, "V3": 0.09}, "counted_from": "the Fermi level", "reference_counted_from": "the Fermi level"}, "ground_state": {"method": "r²SCAN", "program": "our DFT code", "energy_above_hull_meV_per_atom": 0, "magnetic_order": "none"}, "run_times": {"this_property": ["VASP, r²SCAN ground state with its core levels, 2 runs: 14 s (1 atom, 25×25×25 k-mesh) and 8.1 min (18 atoms, 384 k-points) on 16 vCPUs.", "VASP, r²SCAN ΔSCF core-level binding energy from a ground state and a core-hole run, 4 runs: from 2.9 min (27 atoms, 4×4×4 k-mesh) to 25 min (54 atoms, 36 k-points) on 16 vCPUs (AMD EPYC), summing to 72 min.", "Together these used 21 vCPU-hours.", "Its runs, timed or not, include those on its reference."]}}